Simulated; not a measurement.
{"formula": "BaSrTa2O7", "space_group": "Immm", "property": "Seebeck coefficient against doping and temperature", "of": {"carriers": "holes"}, "method": {"name": "Boltzmann equation at a constant relaxation time, on HSE06's bands with spin–orbit coupling, as our own script fitted them to its levels and r²SCAN's", "program": "The DFT code and BoltzTraP2 26.3.1", "known_error": "In our only tests with gaps over 1 eV in r²SCAN, on three oxides and TiCoSb, whose gaps reach 2.2 eV, it fell short of all 14 measured coefficients, typically by a third. Our checks add no k-points between the lines that a note describes, so a value can occasionally be off by several times what they show, above all where many bands cross near an edge, as in a supercell."}, "notes": ["Each mass is that of one parabolic band with as many holes and the same conductivity or Seebeck coefficient.", "While one sign of carrier conducts, the coefficient depends on how the relaxation time changes with energy, and not on its length. The second set of values has scattering in proportion to the density of states, which in doped crystals missed measurements by more, nearly always falling short, and sometimes had the wrong sign.", "Doping only moves the Fermi level in the static crystal's bands, which is crude at 10²¹ per cm³. Phonon drag and polarons are left out, and whether the crystal can be so doped or so heated isn't calculated.", "The remaining notes are on the crystal's structure and ground state.", "The gap in r²SCAN is typically 20 to 30% too narrow, by our tests."], "caution": "Some of these results are doubtful; see the notes after them.", "values": {"net_doping_per_cm3": [1e+18, 1e+19, 1e+20, 1e+21], "seebeck_coefficient_microvolt_per_K": {"300 K": [656, 458, 259, 77], "600 K": [723, 524, 327, 139], "900 K": [768, 570, 372, 181]}, "seebeck_coefficient_with_scattering_by_density_of_states_microvolt_per_K": {"300 K": [650, 452, 252, 46], "600 K": [705, 506, 308, 119], "900 K": [742, 544, 346, 152]}, "seebeck_coefficient_by_axis_microvolt_per_K": {"a": {"300 K": [658, 460, 261, 77], "600 K": [723, 524, 326, 137], "900 K": [763, 564, 366, 173]}, "b": {"300 K": [613, 414, 214, 59], "600 K": [712, 514, 320, 179], "900 K": [866, 669, 475, 321]}, "c": {"300 K": [null, null, null, null], "600 K": [null, null, null, null], "900 K": [null, null, null, null]}}, "conductivity_over_relaxation_time_1e18_per_ohm_m_s": {"300 K": [0.012, 0.12, 1.2, 9.8], "600 K": [0.01, 0.1, 0.98, 8.7], "900 K": [0.0087, 0.087, 0.86, 7.9]}, "conductivity_over_relaxation_time_by_axis_1e18_per_ohm_m_s": {"a": {"300 K": [0.034, 0.34, 3.4, 28], "600 K": [0.029, 0.29, 2.8, 25], "900 K": [0.025, 0.25, 2.4, 22]}, "b": {"300 K": [0.0016, 0.016, 0.15, 0.76], "600 K": [0.001, 0.01, 0.097, 0.74], "900 K": [0.0011, 0.011, 0.11, 1.1]}, "c": {"300 K": [null, null, null, null], "600 K": [null, null, null, null], "900 K": [null, null, null, null]}}, "fermi_level_below_the_valence_band_top_eV": {"300 K": [-0.15, -0.09, -0.02, 0.08], "600 K": [-0.34, -0.22, -0.1, 0.06], "900 K": [-0.54, -0.37, -0.18, 0.02]}, "conductivity_mass_in_electron_masses": {"300 K": [2.3, 2.3, 2.4, 2.9], "600 K": [2.8, 2.8, 2.9, 3.2], "900 K": [3.3, 3.3, 3.3, 3.6]}, "seebeck_mass_in_electron_masses": {"300 K": [3.5, 3.5, 3.4, 2.7], "600 K": [3.0, 3.0, 2.9, 2.7], "900 K": [2.8, 2.8, 2.8, 2.7]}, "highest_power_factor_over_relaxation_time_1e10_W_per_m_K2_s": {"300 K": 9.4, "600 K": 17, "900 K": 26}, "doping_at_that_power_factor_per_cm3": {"300 K": 3e+20, "600 K": 7e+20, "900 K": 1e+21}, "seebeck_coefficient_at_that_power_factor_microvolt_per_K": {"300 K": 177, "600 K": 170, "900 K": 181}, "gap_of_these_bands_eV": 3.74}, "structure": {"cell": {"a": 3.993, "b": 7.838, "c": 20.294}, "sites": [["Ba", "4i", 0, 0, 0.2378], ["Sr", "2a", 0, 0, 0], ["Sr", "2d", 0.5, 0, 0.5], ["Ta", "8l", 0, 0.2519, 0.3972], ["O", "4h", 0, 0.2129, 0.5], ["O", "4i", 0, 0, 0.3877], ["O", "4j", 0.5, 0, 0.0795], ["O", "8l", 0, 0.2464, 0.0924], ["O", "8l", 0, 0.2964, 0.3072]], "relaxed_in": "r²SCAN", "starting_structure": "a measured one from the Crystallography Open Database"}, "ground_state": {"method": "r²SCAN", "program": "dft", "energy_above_hull_meV_per_atom": 0, "magnetic_order": "none"}, "notes_on_the_results": {"notes": ["The bands are r²SCAN's, corrected by a fit to HSE06's own levels at 36 k-points. Near the edges the fit misses a point that is left out of it by about 3 meV, on average.", "The bands have a gap of 3.74 eV, against a gap of 2.73 eV in r²SCAN with spin–orbit coupling.", "Within 0.3 eV of their top, the valence bands have maxima at the zone-boundary point k = (0.5, 0, 0.5) (one valley), at the zone-boundary point k = (0.5, 0.5, 0.5) (one valley, 0.09 eV lower) and at the zone-boundary point k = (0.5, 0, 0.5) (one valley, 0.27 eV lower). Here k is in the reciprocal axes of the conventional cell. Valleys with a barrier of under 15 meV between them count as one. Where two bands cross, the interpolation can make the crossing look like a valley.", "The sums count the calculated bands' states within 1.2 eV of the band edges, with BoltzTraP2's limit on the Fermi function's argument (fd._FD_XMAX) set to 60. For the second set, our script finds the mean squared velocity at each energy in bins of 0.005 meV, on up to eight randomly shifted k-meshes.", "BoltzTraP2 interpolated the bands from 556 k-points that symmetry leaves distinct, and misses further points near the edges by about 1 meV. The crystal's lattice planes lie up to 10.1 Å apart, so each k-point near a band edge was put on a line of 16 across the zone, at right angles to those planes. As a check, the sums were repeated with lines of half as many, and with a Fourier series that is smoother from one line to the next, each time with other random shifts. That changes the given tables of Seebeck coefficients and conductivities by 2% or less, with a coefficient's size taken as at least 86 μV/K and at most 500. The values along an axis are null wherever it conducts under 2% as well as the best, since the fit's errors of a few meV can exceed the bands' own dispersion along it.", "The values without an axis are for grains of all orientations side by side. It can conduct under 5% as well along b and along c as it does at best, so the coefficient there is of little use.", "The highest power factor is sought among the dopings of 10¹⁷ to 10²¹ per cm³ that give the coefficient the carriers' own sign, and leave the Fermi level within 0.5 eV of the gap. At 900 K it is still rising at one of those limits."]}, "run_times": {"this_property": ["r²SCAN+SOC single point with band energies, 10 runs (22 atoms, 36 k-points): from 16 s (bands at 6 k-points) to 2.7 min (bands at 77 k-points) on 16 vCPUs, summing to 13 min.", "Gaussian-process model of a hybrid's correction to the bands, 3 runs: 2 to 3 s each on 4 vCPUs (AMD EPYC), summing to 7 s.", "HSE06+SOC single point with band energies, 3 runs (22 atoms, 15 k-points, light settings): from 1.7 min (bands at 12 k-points) to 2.0 min (bands at 9 k-points) on 32 vCPUs (AMD EPYC), summing to 5.6 min.", "BoltzTraP2, band interpolation and Boltzmann transport, 3 runs (22 atoms, 16 bands): from 24 s (304 irreducible k-points) to 31 s (556 irreducible k-points) on 4 vCPUs (AMD EPYC), summing to 79 s.", "BoltzTraP2, band interpolation and search for valleys (22 atoms, 16 bands, 177 irreducible k-points): 4 s on 4 vCPUs (AMD EPYC).", "Together these used 6.5 vCPU-hours."]}}